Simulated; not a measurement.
{"step": "HCO* → CO* + H*", "face": "Al₃Ti(110)", "about": "Part of a network of reactions for the thermal atomic layer deposition of Al3Ti on itself. The slab was cut from the crystal at rev-vdW-DF2's lattice (a = 3.833, c = 8.610 Å), and is 8.1 Å thick, with its lowest 57% of atoms held and Al outermost. In rev-vdW-DF2 it had the lowest surface energy of 23 endings of 9 low-index faces that aren't polar, each in its smallest cell, at chemical potentials midway between those of the film's equilibria with its two neighbouring solids. In rev-vdW-DF2's tests of this slab with Cl, CO and an adatom, a finer k-mesh than the energies' moved an energy of adsorption by up to 0.03 eV (1.9%), a wider cell (where the site was the same) by 0.007 eV (0.5%), and more held layers by 0.07 eV (4.5%), where the percentages are of those energies' mean size.", "method": "Plane-wave PAW DFT in our DFT code. rev-vdW-DF2 made the structures and vibrations, from starts that learned potentials proposed, and r²SCAN+rVV10, optB88-vdW and RPBE are single points on those structures. optB88-vdW is close kin to rev-vdW-DF2, so their agreement shows little, and RPBE has no dispersion, so it binds large fragments too weakly. A star marks what is adsorbed. Each fragment is alone in its cell on a clean face, where a film that grows is crowded and rough. Energies are electronic, with no zero-point energy unless they say so. The slab is Al66Ti18, with its lowest 48 atoms held, in a cell of 1.40 nm² by 22.5 Å, with a dipole correction. Its k-mesh is 2×2 shifted for structures and 3×3 shifted for energies, which are extrapolated from a Gaussian smearing of 0.2 eV. Each energy had a search for lower electronic states. rev-vdW-DF2's also tested for a magnet, and the other methods have spin only where it found one. Wavenumbers are with the slab held still, so by the reduced mass the stretch of a bond to one of its atoms is too low, by up to about half where that atom is much the lighter. Reactants and products are each at their lowest found, and apart, from runs that aren't among those timed here. Atoms count as bonded within 1.22 times the sum of their covalent radii plus 0.1 Å, and hollows of different stacking aren't told apart.", "search": "The learned potential PET-MAD began 18 scans and 40 guesses with the bonds half made, and refined the lowest, which it also tried at 24 other places. Another learned potential climbed from 32 copies of the lowest tops. DFT tried 4 of the lowest paths, and a lower one may exist. Moves between sites and conformers are taken to be faster than the step. One calculator jumped between all these structures, which is the likely cause of any warning on its trajectory's energy.", "known_errors": ["Against 15 barriers of small molecules on Ru, Rh, Ir and NiAl, derived from measurements (three are those of functionals that match molecular beams, one of them RPBE), the mean absolute error was 0.41 eV (46% of the mean size) in rev-vdW-DF2, 0.50 (55%) in r²SCAN+rVV10, 0.35 (39%) in optB88-vdW and 0.16 (18%) in RPBE. On average rev-vdW-DF2 put the 7 from the gas 0.56 eV (77%) too low, the 5 splittings on the surface 0.29 eV (31%) too low and the 3 recombinations 0.28 eV (22%) too high. In rev-vdW-DF2, 29 differences between them of over 0.2 eV (0.87 on average) were 58% off, and 86% had the right sign. So rev-vdW-DF2 missed our pass mark (0.2 eV and 25%, with differences under 50% off and 85% right in sign). RPBE met it. Trends between faces are barely tested. No measured case had a halogen, a precursor or a large ligand, or was on Mo or a silicide.", "A random 162 steps were searched again on PET-MAD alone, about three times as hard and from another seed. In rev-vdW-DF2 its top was over 0.1 eV lower (about 14% of a typical barrier) in 24, and that much higher in 11. Only 10 of the lower ones were converged saddles that lead to the products, and those were at most 0.5 eV lower.", "As a test of the program alone, VASP made r²SCAN+rVV10 single points on the same structures for 1099 steps of smaller fragments without spin. Its barriers differed from our DFT code's by a mean 0.004 eV (0.6% of their mean size), and by at most 0.03."], "outcome": "The top is a saddle that was converged on DFT's forces, with a negative curvature along its mode. DFT relaxations from its two sides gave the structures before and after it. Those could stop at 0.05 eV/Å, so either may be a shelf and no true minimum.", "top_above_the_reactants_eV": {"rev-vdW-DF2": 0.55, "r²SCAN+rVV10": 0.64, "optB88-vdW": 0.64, "RPBE": 0.42, "range": "0.22 eV, 39% of their mean size (0.09 eV without RPBE)"}, "reaction_energy_eV": {"rev-vdW-DF2": -0.03, "r²SCAN+rVV10": 0.05, "optB88-vdW": 0.03, "RPBE": -0.14, "range": "0.19 eV, of values near zero (0.08 eV without RPBE)", "signs": "differ, but only by RPBE's"}, "rates": {"about": "By transition-state theory, at kT/h over the highest in free energy of the top and the two sides, with no tunnelling, diffusion or count of equivalent paths. Where two fragments meet, a constant is per site, and is to be multiplied by both coverages. The adsorbate's atoms vibrate harmonically on a rigid slab, with imaginary modes and those under 50 cm⁻¹ raised to that, which understates the entropy of what is loosely bound.", "°C": [200, 300, 400], "forward": {"rev-vdW-DF2_zero_point_change_to_the_top_eV": -0.14, "rev-vdW-DF2_prefactor_over_the_top_at_300_°C_per_s": "4.7e+13", "log10_rate_constant_per_s": {"rev-vdW-DF2": [9.3, 10.1, 10.7], "r²SCAN+rVV10": [8.4, 9.4, 10.1], "optB88-vdW": [8.3, 9.3, 10.1], "RPBE": [10.6, 11.2, 11.7], "range": [2.3, 1.9, 1.6], "range_without_RPBE": [1.0, 0.8, 0.6]}}, "backward": {"rev-vdW-DF2_zero_point_change_to_the_top_eV": -0.06, "rev-vdW-DF2_prefactor_over_the_top_at_300_°C_per_s": "6.5e+12", "log10_rate_constant_per_s": {"rev-vdW-DF2": [7.2, 8.3, 9.0], "r²SCAN+rVV10": [7.1, 8.2, 8.9], "optB88-vdW": [6.9, 8.0, 8.8], "RPBE": [7.3, 8.3, 9.1], "range": [0.4, 0.3, 0.3], "range_without_RPBE": [0.3, 0.3, 0.2]}}}, "in_rev-vdW-DF2": {"apart": {"HCO*": "C to 2 Al and 1 Ti; O to 2 Al", "CO*": "C to 1 Ti", "H*": "H to 2 Al and 1 Ti"}, "along_the_path": {"before": {"eV_against_the_top_on_the_structures_mesh": -0.38, "parting_C1–H2_Å": 1.16, "bonded": "C to 2 Al and 1 Ti; H to 1 Ti; O to 1 Al"}, "top": {"eV_against_the_top_on_the_structures_mesh": 0.0, "parting_C1–H2_Å": 1.45, "bonded": "C to 2 Al and 1 Ti; H to 1 Ti"}, "after": {"eV_against_the_top_on_the_structures_mesh": -0.14, "parting_C1–H2_Å": 2.06, "bonded": "C to 2 Al and 1 Ti; H to 2 Al and 1 Ti"}}, "at_the_top": {"bonds_to_the_slab_Å": {"C1–Ti(s)": [2.04], "C1–Al(s)": [2.29, 2.3], "H2–Ti(s)": [1.8]}, "own_bonds_Å": {"C1–O3": 1.22}, "bader_charge_e": -1.55, "bader_charges_e": {"C1": -0.08, "H2": -0.36, "O3": -1.1}, "work_function_eV": {"clean": 4.3, "with_it": 4.48}, "d_band_centre_of_the_bonded_atoms_when_clean_eV": 1.23, "largest_move_of_a_slab_atom_Å": 0.23, "wavenumbers_cm-1": "447i 75 146 260 364 418 487 1536 1592", "structure_Å": "C1 0.00 0.00 0.87; H2 0.04 -1.42 0.58; O3 0.00 0.24 2.06; Ti(s) 0.00 -0.67 -1.06; Al(s) 1.48 1.49 -0.07; Al(s) -1.48 1.49 -0.07"}}, "run_times": ["a search for a fragment's poses with the learned potential PET-MAD (87 atoms): 162 s on 16 vCPUs (AMD EPYC).", "a search for a step's saddles with the learned potential PET-MAD (87 atoms): 973 s on 16 vCPUs (Intel Xeon).", "rev-vdW-DF2 search for a saddle and its ends in our DFT code, with the learned potential PET-MAD choosing the steps, 2 runs (87 atoms): 241 to 576 s each on 16 vCPUs (AMD EPYC, Intel Xeon).", "rev-vdW-DF2 relaxation of a slab in our DFT code (84 atoms): 22 s on 16 vCPUs (AMD EPYC).", "rev-vdW-DF2 single point on a slab in our DFT code, with a search for lower electronic states, 3 runs (84 to 87 atoms): 23 to 285 s each on 16 vCPUs (AMD EPYC).", "r²SCAN+rVV10 single point on a slab in our DFT code, with a search for lower electronic states, 2 runs (84 to 87 atoms): 105 to 110 s each on 16 vCPUs (AMD EPYC).", "optB88-vdW single point on a slab in our DFT code, with a search for lower electronic states, 2 runs (84 to 87 atoms): 30 to 43 s each on 16 vCPUs (AMD EPYC).", "RPBE single point on a slab in our DFT code, with a search for lower electronic states, 2 runs (84 to 87 atoms): 31 to 40 s each on 16 vCPUs (AMD EPYC, Intel Xeon).", "searches for saddles and their ends with a learned potential, and not DFT (87 atoms): 10 s on one shared H100.", "rev-vdW-DF2 force constants of an adsorbate by finite differences in our DFT code (87 atoms): 296 s on 16 vCPUs (AMD EPYC)."]}